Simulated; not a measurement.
{"series": "Wet etching by HF, with 3 further water molecules: SiF₂ in a ring of NH and SiH₂", "what_changes": "the ring's size", "about": "These values are gathered from the members' own records, and the series may have further members that aren't given here. A pair of members is compared in the methods that have both. The methods disagree on it if two put it in opposite orders, each by more than any stated margin, and it's otherwise too close to tell if one is within that margin. Signs are counted likewise. A percentage is null where the mean size is within the margin. Agreement between methods doesn't show that they're right.", "quantities": [{"quantity": "the free-energy barrier at 25 °C, in kJ/mol, as the largest rise from the separate reactants, their complex or an intermediate", "methods_and_checks": ["Each cluster is a free molecule, whose name gives the bond that breaks after a dash, or as atoms 1 and 2 of its SMILES, and one step's rate isn't a film's etch rate. The functionals' values are def2-TZVPD single points by PySCF 2.15.1, in SMD water unless another continuum is named, on B3LYP-D4's structures, which a learned potential proposed, and with B3LYP-D4's vibrations. Any CCSD(T) is Psi4 1.11's DLPNO, with MP2's correction to the basis limit and ωB97M-V's solvation. The separate reactants are the cluster alone, and the etchant with its waters, each at 1 mol/L but for water, which is pure. Every method's barrier is along the path whose top is the lowest found by ωB97M-V, though it may start from a minimum beside that path, and every method's highest free energy is on that same path, which needn't be the lowest by the other methods. These calculations missed their check against measurements. ωB97M-V's barriers are 13 kJ/mol (17%) off on average for molecules in water, and order 49 of 53 clearly different pairs rightly, but its differences are about as far off as the measured ones are large. Against films' etch rates it's 27 kJ/mol (30%) off for Si, Ge and their compounds, and 44 (54%) too low for metals' oxides. It orders only 24 of 35 clear pairs of films rightly, and wrongly makes nitride faster than silica in dilute HF, and Ge slower than Si in H₂O₂."], "members": [{"member": "SiF₂–NH in the ring SiF₂NH(SiH₂NH)", "note": "Associative.", "ωB97M-V": 32.4, "PBE0-D3(BJ)": 33.2, "r²SCAN-D4": 27.8, "LC-ωPBE-D3(BJ)": 34.6, "CCSD(T)": 39.5, "ωB97M-V in C-PCM": 37.2}, {"member": "SiF₂–NH in the ring SiF₂NH(SiH₂NH)₂", "note": "Associative.", "ωB97M-V": 49.2, "PBE0-D3(BJ)": 54.6, "r²SCAN-D4": 45.5, "LC-ωPBE-D3(BJ)": 52.8, "ωB97M-V in C-PCM": 56.7}, {"member": "SiF₂–NH in the ring SiF₂NH(SiH₂NH)₃", "note": "Associative.", "ωB97M-V": 39.3, "PBE0-D3(BJ)": 36.2, "r²SCAN-D4": 30.8, "LC-ωPBE-D3(BJ)": 39.5, "ωB97M-V in C-PCM": 47.0}], "agreement": {"margin": 4.0, "all methods": {"on_each_member's_sign": {"agree": 3, "disagree": 0}, "on_each_pair's_order": {"agree": 2, "disagree": 0, "too_close_to_tell": 1}}, "PBE0-D3(BJ) against ωB97M-V": {"on_each_member's_sign": {"agree": 3, "disagree": 0}, "on_each_pair's_order": {"agree": 2, "disagree": 0, "too_close_to_tell": 1}, "mean_difference": 1.03, "mean_absolute_difference_as_percent_of_the_mean_size": 7.7, "mean_absolute_difference_in_changes_between_members_as_percent_of_their_mean_size": 50.6}, "r²SCAN-D4 against ωB97M-V": {"on_each_member's_sign": {"agree": 3, "disagree": 0}, "on_each_pair's_order": {"agree": 2, "disagree": 0, "too_close_to_tell": 1}, "mean_difference": -5.6, "mean_absolute_difference_as_percent_of_the_mean_size": 13.9, "mean_absolute_difference_in_changes_between_members_as_percent_of_their_mean_size": 28.6}, "LC-ωPBE-D3(BJ) against ωB97M-V": {"on_each_member's_sign": {"agree": 3, "disagree": 0}, "on_each_pair's_order": {"agree": 3, "disagree": 0}, "mean_difference": 2.0, "mean_absolute_difference_as_percent_of_the_mean_size": 5.0, "mean_absolute_difference_in_changes_between_members_as_percent_of_their_mean_size": 20.2}, "ωB97M-V in C-PCM against ωB97M-V": {"on_each_member's_sign": {"agree": 3, "disagree": 0}, "on_each_pair's_order": {"agree": 3, "disagree": 0}, "mean_difference": 6.67, "mean_absolute_difference_as_percent_of_the_mean_size": 16.5, "mean_absolute_difference_in_changes_between_members_as_percent_of_their_mean_size": 17.3}}}, {"quantity": "the path's highest free energy above the separate reactants at 25 °C, in kJ/mol", "methods_and_checks": ["Each cluster is a free molecule, whose name gives the bond that breaks after a dash, or as atoms 1 and 2 of its SMILES, and one step's rate isn't a film's etch rate. The functionals' values are def2-TZVPD single points by PySCF 2.15.1, in SMD water unless another continuum is named, on B3LYP-D4's structures, which a learned potential proposed, and with B3LYP-D4's vibrations. Any CCSD(T) is Psi4 1.11's DLPNO, with MP2's correction to the basis limit and ωB97M-V's solvation. The separate reactants are the cluster alone, and the etchant with its waters, each at 1 mol/L but for water, which is pure. Every method's barrier is along the path whose top is the lowest found by ωB97M-V, though it may start from a minimum beside that path, and every method's highest free energy is on that same path, which needn't be the lowest by the other methods. These calculations missed their check against measurements. ωB97M-V's barriers are 13 kJ/mol (17%) off on average for molecules in water, and order 49 of 53 clearly different pairs rightly, but its differences are about as far off as the measured ones are large. Against films' etch rates it's 27 kJ/mol (30%) off for Si, Ge and their compounds, and 44 (54%) too low for metals' oxides. It orders only 24 of 35 clear pairs of films rightly, and wrongly makes nitride faster than silica in dilute HF, and Ge slower than Si in H₂O₂."], "members": [{"member": "SiF₂–NH in the ring SiF₂NH(SiH₂NH)", "ωB97M-V": 32.4, "PBE0-D3(BJ)": 33.2, "r²SCAN-D4": 27.8, "LC-ωPBE-D3(BJ)": 34.6, "CCSD(T)": 39.5, "ωB97M-V in C-PCM": 37.2}, {"member": "SiF₂–NH in the ring SiF₂NH(SiH₂NH)₂", "ωB97M-V": 49.2, "PBE0-D3(BJ)": 54.6, "r²SCAN-D4": 45.5, "LC-ωPBE-D3(BJ)": 52.8, "ωB97M-V in C-PCM": 56.7}, {"member": "SiF₂–NH in the ring SiF₂NH(SiH₂NH)₃", "ωB97M-V": 36.6, "PBE0-D3(BJ)": 36.2, "r²SCAN-D4": 30.6, "LC-ωPBE-D3(BJ)": 35.5, "ωB97M-V in C-PCM": 46.2}], "agreement": {"margin": 4.0, "all methods": {"on_each_member's_sign": {"agree": 3, "disagree": 0}, "on_each_pair's_order": {"agree": 2, "disagree": 0, "too_close_to_tell": 1}}, "PBE0-D3(BJ) against ωB97M-V": {"on_each_member's_sign": {"agree": 3, "disagree": 0}, "on_each_pair's_order": {"agree": 2, "disagree": 0, "too_close_to_tell": 1}, "mean_difference": 1.93, "mean_absolute_difference_as_percent_of_the_mean_size": 5.6, "mean_absolute_difference_in_changes_between_members_as_percent_of_their_mean_size": 34.5}, "r²SCAN-D4 against ωB97M-V": {"on_each_member's_sign": {"agree": 3, "disagree": 0}, "on_each_pair's_order": {"agree": 2, "disagree": 0, "too_close_to_tell": 1}, "mean_difference": -4.77, "mean_absolute_difference_as_percent_of_the_mean_size": 12.1, "mean_absolute_difference_in_changes_between_members_as_percent_of_their_mean_size": 13.7}, "LC-ωPBE-D3(BJ) against ωB97M-V": {"on_each_member's_sign": {"agree": 3, "disagree": 0}, "on_each_pair's_order": {"agree": 2, "disagree": 0, "too_close_to_tell": 1}, "mean_difference": 1.57, "mean_absolute_difference_as_percent_of_the_mean_size": 5.8, "mean_absolute_difference_in_changes_between_members_as_percent_of_their_mean_size": 28.0}, "ωB97M-V in C-PCM against ωB97M-V": {"on_each_member's_sign": {"agree": 3, "disagree": 0}, "on_each_pair's_order": {"agree": 3, "disagree": 0}, "mean_difference": 7.3, "mean_absolute_difference_as_percent_of_the_mean_size": 18.5, "mean_absolute_difference_in_changes_between_members_as_percent_of_their_mean_size": 28.6}}}, {"quantity": "the free energy of the whole reaction with the neutral reagent, between separate molecules with no explicit water at 25 °C, in kJ/mol", "methods_and_checks": ["Each cluster is a free molecule, whose name gives the bond that breaks after a dash, or as atoms 1 and 2 of its SMILES, and one step's rate isn't a film's etch rate. The functionals' values are def2-TZVPD single points by PySCF 2.15.1, in SMD water unless another continuum is named, on B3LYP-D4's structures, which a learned potential proposed, and with B3LYP-D4's vibrations. Any CCSD(T) is Psi4 1.11's DLPNO, with MP2's correction to the basis limit and ωB97M-V's solvation. The separate reactants are the cluster alone, and the etchant with its waters, each at 1 mol/L but for water, which is pure.", "Against eight measured equilibria, ωB97M-V's net reactions are 28 kJ/mol (109%) too favourable for the four in which HF replaces a borate's OH, and 6 (47%) off on average for the rest.", "Against the NBS tables (Wagman et al., J. Phys. Chem. Ref. Data 11, Suppl. 2, 1982), ωB97M-V in SMD hydrates a lone HF 14 kJ/mol (43%) too weakly, and a water 4 kJ/mol (16%) too strongly, which by itself makes the side with HF too high."], "members": [{"member": "SiF₂–NH in the ring SiF₂NH(SiH₂NH)", "ωB97M-V": -123.0, "PBE0-D3(BJ)": -118.3, "r²SCAN-D4": -130.4, "LC-ωPBE-D3(BJ)": -117.3, "CCSD(T)": -124.0, "ωB97M-V in C-PCM": -122.6}, {"member": "SiF₂–NH in the ring SiF₂NH(SiH₂NH)₂", "ωB97M-V": -41.8, "PBE0-D3(BJ)": -37.8, "r²SCAN-D4": -48.6, "LC-ωPBE-D3(BJ)": -34.9, "CCSD(T)": -40.2, "ωB97M-V in C-PCM": -42.2}, {"member": "SiF₂–NH in the ring SiF₂NH(SiH₂NH)₃", "ωB97M-V": -29.4, "PBE0-D3(BJ)": -31.0, "r²SCAN-D4": -39.2, "LC-ωPBE-D3(BJ)": -25.0, "CCSD(T)": -30.3, "ωB97M-V in C-PCM": -30.2}], "agreement": {"margin": 4.0, "all methods": {"on_each_member's_sign": {"agree": 3, "disagree": 0}, "on_each_pair's_order": {"agree": 3, "disagree": 0}}, "PBE0-D3(BJ) against ωB97M-V": {"on_each_member's_sign": {"agree": 3, "disagree": 0}, "on_each_pair's_order": {"agree": 3, "disagree": 0}, "mean_difference": 2.37, "mean_absolute_difference_as_percent_of_the_mean_size": 5.3, "mean_absolute_difference_in_changes_between_members_as_percent_of_their_mean_size": 6.7}, "r²SCAN-D4 against ωB97M-V": {"on_each_member's_sign": {"agree": 3, "disagree": 0}, "on_each_pair's_order": {"agree": 3, "disagree": 0}, "mean_difference": -8.0, "mean_absolute_difference_as_percent_of_the_mean_size": 12.4, "mean_absolute_difference_in_changes_between_members_as_percent_of_their_mean_size": 3.2}, "LC-ωPBE-D3(BJ) against ωB97M-V": {"on_each_member's_sign": {"agree": 3, "disagree": 0}, "on_each_pair's_order": {"agree": 3, "disagree": 0}, "mean_difference": 5.67, "mean_absolute_difference_as_percent_of_the_mean_size": 8.8, "mean_absolute_difference_in_changes_between_members_as_percent_of_their_mean_size": 2.7}, "CCSD(T) against ωB97M-V": {"on_each_member's_sign": {"agree": 3, "disagree": 0}, "on_each_pair's_order": {"agree": 3, "disagree": 0}, "mean_difference": -0.1, "mean_absolute_difference_as_percent_of_the_mean_size": 1.8, "mean_absolute_difference_in_changes_between_members_as_percent_of_their_mean_size": 2.8}, "ωB97M-V in C-PCM against ωB97M-V": {"on_each_member's_sign": {"agree": 3, "disagree": 0}, "on_each_pair's_order": {"agree": 3, "disagree": 0}, "mean_difference": -0.267, "mean_absolute_difference_as_percent_of_the_mean_size": 0.8, "mean_absolute_difference_in_changes_between_members_as_percent_of_their_mean_size": 1.3}}}]}